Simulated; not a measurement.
{"formula": "La2MnAl3", "space_group": "P6_3/mmc", "property": "orbital make-up of the electronic states", "method": {"name": "r²SCAN, with Löwdin's projections of the states", "program": "our DFT code", "known_error": "In our tests on 61 crystals, our DFT code and VASP agreed within 0.05 eV on a centre and 1 point on a share nine times in ten, but another choice of orbitals often changes a share by 10 to 60% of itself, and typically moves a centre by 0.1 eV, or by 0.3 for an early metal's d and 0.7 for a metal's p."}, "notes": ["Our DFT code projects the states on free atoms' orbitals, made orthogonal by Löwdin's method, and our own script averages over energy, so counts and shares are approximate.", "A shell's centre is the mean energy of the middle 80% of its filled states, over all its element's atoms, and its marks are the means around their 10% and 90% points. Its count includes its share of the bonds, so a formally empty shell has one too.", "Energies are from the Fermi level, and states are counted down to −12 eV, or −17 for La 5d and Al 3p. A shell may have gaps between its marks, so its centre is a mean and needn't be a level. Weight in a distant band can pull a mark far out, and the centre too.", "Densities of states are of both spins, and are converged to about 5%, except beside narrow peaks and in dips. Those at the Fermi level are averaged over about 0.1 eV, so beside a steep edge they take in its tail.", "The rest of the states lies in shells that aren't named, such as most elements' outer s, or in no orbital, as between the atoms. Most metals' empty p shells aren't projected on, so their neighbours' counts and shares take in part of that weight.", "The d shell of La is wide enough to take in part of the neighbours' states, so its weight in the filled states and at the Fermi level can be too high.", "The f shell of La is empty in the free atom, so its count is mixed in from other states, and its weight in the filled states and at the Fermi level depends much on the projection.", "The remaining notes are on the crystal's structure and ground state.", "r²SCAN can give a metal moments that are too large, or that the real one lacks, and can choose the wrong order."], "structure": {"cell": {"a": 5.862, "c": 9.026}, "sites": [["La", "4f", "1/3", "2/3", 0.0702], ["Mn", "2a", 0, 0, 0], ["Al", "6h", 0.8354, 0.6708, 0.25]], "relaxed_in": "r²SCAN", "starting_structure": "a calculated one from the Alexandria database"}, "values": {"filled_shells": {"La 5d": {"electrons_per_atom": 2.4, "centre_eV": -2.05, "lower_mark_eV": -5.4, "upper_mark_eV": -0.4}, "La 4f": {"electrons_per_atom": 0.2, "centre_eV": -1.4, "lower_mark_eV": -3.8, "upper_mark_eV": -0.3}, "Mn 3d": {"electrons_per_atom": 5.4, "centre_eV": -3.31, "lower_mark_eV": -4.1, "upper_mark_eV": -1.4}, "Al 3p": {"electrons_per_atom": 2.2, "centre_eV": -2.51, "lower_mark_eV": -6.1, "upper_mark_eV": -0.8}}, "states_at_the_fermi_level_per_eV_per_atom": 0.48, "mean_states_per_eV_per_atom_in_ranges_from_the_fermi_level": {"−1.5 to 0 eV": 0.63, "−0.3 to 0 eV": 0.41, "0 to 0.3 eV": 0.74, "0 to 1.5 eV": 0.9}, "shares_at_the_fermi_level_percent": {"La 5d": 48, "Al 3p": 19, "Mn 3d": 15, "La 4f": 6, "the rest": 12}, "states_at_the_fermi_level_per_eV_per_atom_of_its_element": {"La 5d": 0.69, "La 4f": 0.083, "Mn 3d": 0.44, "Al 3p": 0.19}}, "ground_state": {"method": "r²SCAN", "program": "our DFT code", "energy_above_hull_meV_per_atom": 0, "magnetic_order": "antiferromagnetic"}, "notes_on_the_results": {"notes": ["Within 1.5 eV of the Fermi level the density of states, per eV and atom and averaged over about 0.1 eV, is highest (1.17) at +0.90 eV. Within 1.5 eV of the Fermi level it is lowest (0.40) at −0.20 eV."]}, "run_times": {"this_property": ["Our DFT code, r²SCAN single point with density of states (24 atoms, 96 k-points, 616-point k-mesh for the density of states, spin-polarised): 4.2 min on 16 vCPUs (Intel Xeon)."]}}